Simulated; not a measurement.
{"series": "Films of AlB2 (space group P6/mmm) with diffuse faces", "what_changes": "the face and the current's direction", "about": "These values are gathered from the members' own records, and the series may have further members that aren't given here. A pair of members is compared in the methods that have both. The methods disagree on it if two put it in opposite orders, each by more than any stated margin, and it's otherwise too close to tell if one is within that margin. Signs are counted likewise. A percentage is null where the mean size is within the margin. Agreement between methods doesn't show that they're right.", "quantities": [{"quantity": "the resistivity at 10 nm and 295 K, in µΩ cm", "methods_and_checks": ["Plane-wave PAW DFT, on perfect crystals, each at its functional's own 0 K lattice. Each film or square line is a flawless single crystal at 295 K, with the bulk's bands, and with walls that are assumed to scatter every electron diffusely. Grain boundaries, liners, surface states and confinement are left out, so the narrowest widths only show that model's limit. It's solved in the relaxation-time approximation, in which each state takes the transport time of the nearest patch of the Fermi surface in the bulk's full Boltzmann solution for scattering by phonons. A mean is over 192 evenly spread orientations, as for long grains in series. This model passed its lab check on elemental metals' films. With diffuse faces the main method differed from 16 measured rises in resistivity of thin single-crystal films, of 6 elemental metals and nearly all from one laboratory, by 39% on average (12 too low), where our limit for passing is 50%, and gave about half of the one magnet's. It differed from 12 less certain values by a factor of 1.5 on average. An earlier study of this model missed a stricter limit on more films. Lines are unchecked. No compound has a firm check. The indices count a conventional cell whose a, b and c are 2.99, 2.99 and 3.27 Å."], "members": [{"member": "(0001), with the current along [11-20]", "r²SCAN": 11.1, "PBEsol": 10.3, "RPBE": 10.7}, {"member": "(0001), with the current at right angles to [11-20]", "r²SCAN": 11.1, "PBEsol": 10.3, "RPBE": 10.7}, {"member": "(10-10), with the current along [-12-10]", "r²SCAN": 10.5, "PBEsol": 9.8, "RPBE": 10.3}, {"member": "(10-10), with the current at right angles to [-12-10]", "r²SCAN": 7.41, "PBEsol": 7.14, "RPBE": 7.5}, {"member": "(11-20), with the current along [0001]", "r²SCAN": 6.46, "PBEsol": 6.17, "RPBE": 6.56}, {"member": "(11-20), with the current at right angles to [0001]", "r²SCAN": 7.16, "PBEsol": 6.61, "RPBE": 7.04}, {"member": "(10-11), with the current along [-12-10]", "r²SCAN": 9.32, "PBEsol": 8.66, "RPBE": 9.11}, {"member": "(10-11), with the current at right angles to [-12-10]", "r²SCAN": 6.8, "PBEsol": 6.45, "RPBE": 6.87}], "agreement": {"margin": 0.09, "all methods": {"on_each_member's_sign": {"agree": 8, "disagree": 0}, "on_each_pair's_order": {"agree": 27, "disagree": 0, "too_close_to_tell": 1}}, "PBEsol against r²SCAN": {"on_each_member's_sign": {"agree": 8, "disagree": 0}, "on_each_pair's_order": {"agree": 27, "disagree": 0, "too_close_to_tell": 1}, "mean_difference": -0.552, "mean_absolute_difference_as_percent_of_the_mean_size": 6.3, "mean_absolute_difference_in_changes_between_members_as_percent_of_their_mean_size": 11.3}, "RPBE against r²SCAN": {"on_each_member's_sign": {"agree": 8, "disagree": 0}, "on_each_pair's_order": {"agree": 27, "disagree": 0, "too_close_to_tell": 1}, "mean_difference": -0.134, "mean_absolute_difference_as_percent_of_the_mean_size": 2.3, "mean_absolute_difference_in_changes_between_members_as_percent_of_their_mean_size": 10.4}}}]}